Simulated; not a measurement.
{"formula": "Fe2P2O7", "space_group": "C2/m", "property": "Bader charges", "method": {"name": "r²SCAN+U (U = 2.5 eV on Fe), with Bader's analysis of the density", "program": "our DFT code", "known_error": "In our tests on over 100 crystals, our DFT code's and VASP's mean charges of an element differed by 0.01 e in the median, and by about 0.3 e at most, in perchlorates, where our DFT code's match a calculation with all the electrons."}, "notes": ["Sites are numbered by element in the order of the structure's list, and are given only where an element's atoms differ by 0.05 e or more.", "A Bader charge is not an oxidation state: in a salt it's usually smaller, and in an alloy it also counts how the atoms share the space.", "Our own script averages the atoms' charges, and gives any maximum of the density on a bond between two like atoms of a non-metal or metalloid to those atoms.", "The remaining notes are on the crystal's structure and ground state.", "A measured crystal that otherwise matches it is reported with a distortion to a lower symmetry, which the calculated one lacks.", "In our tests on oxides, the gap in r²SCAN with a U missed measured ones by 0.5 eV on average, and was about as often too wide as too narrow.", "r²SCAN+U can choose the wrong magnetic order, or give one to a crystal that really has none."], "values": {"mean_charges_e": {"Fe": 1.56, "P": 3.9, "O": -1.56}, "charges_of_unlike_sites_e": {"O1": -1.65, "O2": -1.55, "O3": -1.55}, "mean_basin_volumes_Å3": {"Fe": 10.5, "P": 2.7, "O": 13.7}}, "structure": {"cell": {"a": 6.621, "b": 8.561, "c": 4.449, "beta": 103.97}, "sites": [["Fe", "4g", 0, 0.3075, 0], ["P", "4i", 0.2153, 0, 0.4067], ["O", "2c", 0, 0, 0.5], ["O", "4i", 0.3769, 0, 0.7149], ["O", "8j", 0.2219, 0.1477, 0.2184]], "relaxed_in": "r²SCAN+U (U = 2.5 eV on Fe)", "starting_structure": "a guess, made by putting other elements into another crystal's structure, and relaxing or resizing it with learned potentials"}, "ground_state": {"method": "r²SCAN+U", "program": "our DFT code", "energy_above_hull_meV_per_atom": 8, "magnetic_order": "antiferromagnetic"}, "notes_on_the_results": {"notes": ["The remaining notes are on the crystal's structure and ground state.", "The crystal lies 8 meV per atom above another structure of this formula, a measured one (COD 4000291) in space group P2_1/c."]}, "run_times": {"this_property": ["Our DFT code, r²SCAN+U single point with Bader charges (22 atoms, 192 k-points, spin-polarised): 96 s on 16 vCPUs (Intel Xeon)."]}}